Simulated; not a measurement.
{"formula": "Rb2In4O7", "space_group": "P-31m", "property": "spin–orbit splittings at the band edges", "method": {"name": "r²SCAN with spin–orbit coupling", "program": "dft", "known_error": "In our tests on 11 semiconductors with no atom heavier than tellurium, r²SCAN's split-off energies were typically 5% under the measured ones (in Carrier and Wei, arXiv:cond-mat/0403409), while its gaps are usually too narrow, and its spin splittings have had only one test against measurement (Sakano et al., arXiv:1205.3005)."}, "notes": ["The bands, and so the gap, were made self-consistent with spin–orbit coupling, with no atom moved.", "The crystal has an inversion, which with time reversal keeps every level twofold, so no band's spins are split.", "The remaining notes are on the crystal's structure and ground state.", "The gap of an oxide of Zn, Cd, In or tetravalent Sn in r²SCAN is often half the real one."], "structure": {"cell": {"a": 5.65, "c": 7.364}, "sites": [["Rb", "2c", "1/3", "2/3", 0], ["In", "2d", "1/3", "2/3", 0.5], ["In", "2e", 0, 0, 0.2758], ["O", "1a", 0, 0, 0], ["O", "6k", 0.358, 0, 0.3348]], "relaxed_in": "r²SCAN", "starting_structure": "a calculated one from the Materials Project"}, "values": {"r²SCAN_gap_without_the_coupling_eV": 2.13, "r²SCAN_gap_with_the_coupling_eV": 2.12, "valence_top_at": "A", "conduction_bottom_at": "Γ", "valence_spin_splitting_meV": 0, "valence_spin_splitting_coefficient_α_eV_Å": 0, "conduction_spin_splitting_meV": 0, "conduction_spin_splitting_coefficient_α_eV_Å": 0}, "ground_state": {"method": "r²SCAN", "program": "dft", "energy_above_hull_meV_per_atom": 13, "magnetic_order": "none"}, "notes_on_the_results": {"notes": ["Without the coupling, neither edge is a threefold level that lies clear of the other bands, so no split-off energy is given."]}, "run_times": {"this_property": ["r²SCAN+SOC single point with band energies (13 atoms, 48 k-points, with a search for the band edges over many further k-points): 10 s on 16 vCPUs (Intel Xeon)."]}}